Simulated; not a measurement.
{"formula": "Pd5InSn", "space_group": "P4/mmm", "property": "Mössbauer parameters", "of": {"nucleus": "119Sn"}, "method": {"name": "r²SCAN", "program": "dft", "known_error": "In our tests its isomer shifts missed 27 measured ones by 0.12 mm/s on average, and its splittings were typically a quarter off, and too large for tin(II)."}, "notes": ["The parameters are for atoms at rest. Velocities are for the γ ray of 23.87 keV. The splitting has the sign of eQVzz, for the excited level's tabulated quadrupole moment Q of −132 mb (Stone, IAEA, INDC(NDS)-0833, 2021).", "The isomer shift is against CaSnO₃ or SnO₂, from the density at the nucleus by a straight line that is fitted to the measured shifts of 27 sites. How well it ranks similar crystals hasn't been tested.", "Spin–orbit coupling is left out, which can move the gradients at and beside In and Sn. In our tests it moved some heavy elements' by next to nothing, and Bi's in Bi₂Se₃ by over half."], "values": {"sites": {"Sn": {"isomer_shift_mm_per_s": 1.65, "quadrupole_splitting_mm_per_s": 0.57, "Vzz_1e21_V_per_m2": -6.84, "asymmetry": 0, "Vzz_axis": "along c"}}}, "structure": {"cell": {"a": 4.065, "c": 7.327}, "sites": [["Pd", "1a", 0, 0, 0], ["Pd", "4i", 0, 0.5, 0.2664], ["In", "1c", 0.5, 0.5, 0], ["Sn", "1b", 0, 0, 0.5]], "relaxed_in": "r²SCAN", "starting_structure": "a calculated one from the Alexandria database"}, "ground_state": {"method": "r²SCAN", "program": "dft", "energy_above_hull_meV_per_atom": 43, "magnetic_order": "none"}, "notes_on_the_results": {"notes": ["By Löwdin's projections, Sn's valence shell holds 1.37 s and 2.62 p electrons, of which the p orbital along the axis of Vzz holds 0.94 electrons, and the two across it 0.84 each on average. These counts move charge from anions to cations, so they compare only between sites with like neighbours, and to about 0.03 electron. In our tests an imbalance of under 0.2 electron followed the gradient poorly. In a few test crystals an s electron was worth about +3.6 mm/s of shift, and a p electron −0.4."]}, "run_times": {"this_property": ["r²SCAN single point with electric field gradients (7 atoms, 3,136 k-points): 17 s on 16 vCPUs (Intel Xeon).", "r²SCAN single point with electric field gradients (7 atoms, 1,452 k-points): 44 s on 4 vCPUs (Intel Xeon).", "r²SCAN single point (7 atoms, 720 k-points): 36 s on 4 vCPUs (Intel Xeon).", "Together these used 9.9 vCPU-minutes."]}}